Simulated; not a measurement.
{"formula": "Ta2Mn3Co", "space_group": "R-3m", "property": "magnetic moments under pressure", "method": {"name": "r²SCAN, from cells of slightly less and more volume with the shape and atoms relaxed, at 0 K", "program": "dft", "known_error": "In our tests of r²SCAN on three strongly magnetic metals, the net moment's fall with pressure was within 12% of the measured one in two of them, but three times too small in YFe₂, and in 29 crystals whose d ln m/d ln V was 1 or more, another meta-GGA found no magnetic order in half, and typically differed by a factor of two in the rest."}, "notes": ["r²SCAN can give V, Cr or Mn moments that are too large, or that the real metal lacks, and may then make it far too soft. In one test, on ten metals in which a third or more of the atoms were of those elements and had at least 1 μB, three bulk moduli were 24 to 43% below the measured ones, and the rest within 18%.", "The values leave out spin–orbit coupling.", "The remaining notes are on the crystal's structure and ground state.", "r²SCAN puts the magnetic metals Cr, Fe and Co too low in energy beside many of their compounds, so one that has been made can seem unstable, most of all where that element is among its competing phases.", "r²SCAN can give a metal moments that are too large, or that the real one lacks, and can choose the wrong order."], "structure": {"cell": {"a": 4.947, "c": 11.661}, "sites": [["Ta", "6c", 0, 0, 0.374], ["Mn", "9d", 0.5, 0, 0.5], ["Co", "3a", 0, 0, 0]], "relaxed_in": "r²SCAN", "starting_structure": "a calculated one from the Alexandria database"}, "values": {"log_moment_slope_with_log_volume": 1.71, "hydrostatic_bulk_modulus_GPa": 184}, "ground_state": {"method": "r²SCAN", "program": "dft", "energy_above_hull_meV_per_atom": 64, "magnetic_order": "ferromagnetic"}, "notes_on_the_results": {"notes": ["With 2% less and more volume (steps of 0.02 in ln V), and the shape and atoms relaxed, in the same magnetic order, the pressure changes by +3.87 and −3.48 GPa, which is a bulk modulus of 184 GPa. Each 1% of volume changes a by 0.36% and c by 0.27%.", "The integral of the spin density's size, which is 1.82 μB per atom, changes by −3.38% when squeezed and by +3.48% when stretched, so d ln m/d ln V is 1.71. The net moment changes by −0.096 and +0.091 μB per formula unit."]}, "run_times": {"this_property": ["r²SCAN relaxation in a fixed cell, 5 runs (6 atoms, 10×10×10 k-mesh, spin-polarised): from 12 s (1 step) to 20 s (3 steps) on 16 vCPUs (Intel Xeon), summing to 78 s."]}}